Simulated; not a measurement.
{"series": "Ions by the loss of O from ReOₙ(OH), in the gas", "what_changes": "the number of O ligands, n", "about": "These values are gathered from the members' own records, and the series may have further members that aren't given here. A pair of members is compared in the methods that have both. The methods disagree on it if two put it in opposite orders, each by more than any stated margin, and it's otherwise too close to tell if one is within that margin. Signs are counted likewise. A percentage is null where the mean size is within the margin. Agreement between methods doesn't show that they're right.", "quantities": [{"quantity": "the threshold at 0 K of dissociative attachment, with the electron on what is lost, in eV", "methods_and_checks": ["A threshold is the least energy that an electron has to bring for the parts at rest, with no barrier or resonance calculated, and a negative one means that the step gives out energy. Single points in PySCF, in a triple-zeta basis with diffuse functions (quadruple zeta for CCSD(T)), on ωB97X-D3(BJ) structures, with a shared spin–orbit shift and, unless the value is vertical, zero-point energy. A member may never have been made. Each ion has the lowest form that any start reached. Other isomers weren't searched for, and may lie lower. Thresholds of attachment aren't checked against measurements."], "members": [{"member": "e⁻ + ReO(OH) → Re(OH) + O⁻", "ωB97M-V": 5.07, "PBE0-D3(BJ)": 5.28, "r²SCAN-D4": 5.65, "B2GP-PLYP-D3(BJ)": 5.5, "CCSD(T)": 5.29}, {"member": "e⁻ + ReO2(OH) → ReO(OH) + O⁻", "ωB97M-V": 5.28, "PBE0-D3(BJ)": 5.45, "r²SCAN-D4": 5.71, "B2GP-PLYP-D3(BJ)": 5.8, "CCSD(T)": 5.6}, {"member": "e⁻ + ReO3(OH) → ReO2(OH) + O⁻", "ωB97M-V": 4.16, "PBE0-D3(BJ)": 4.53, "r²SCAN-D4": 4.87, "B2GP-PLYP-D3(BJ)": 4.71, "CCSD(T)": 4.45}], "agreement": {"margin": 0.05, "all methods": {"on_each_member's_sign": {"agree": 3, "disagree": 0}, "on_each_pair's_order": {"agree": 3, "disagree": 0}}, "PBE0-D3(BJ) against ωB97M-V": {"on_each_member's_sign": {"agree": 3, "disagree": 0}, "on_each_pair's_order": {"agree": 3, "disagree": 0}, "mean_difference": 0.25, "mean_absolute_difference_as_percent_of_the_mean_size": 5.2, "mean_absolute_difference_in_changes_between_members_as_percent_of_their_mean_size": 17.9}, "r²SCAN-D4 against ωB97M-V": {"on_each_member's_sign": {"agree": 3, "disagree": 0}, "on_each_pair's_order": {"agree": 3, "disagree": 0}, "mean_difference": 0.573, "mean_absolute_difference_as_percent_of_the_mean_size": 11.9, "mean_absolute_difference_in_changes_between_members_as_percent_of_their_mean_size": 25.0}, "B2GP-PLYP-D3(BJ) against ωB97M-V": {"on_each_member's_sign": {"agree": 3, "disagree": 0}, "on_each_pair's_order": {"agree": 3, "disagree": 0}, "mean_difference": 0.5, "mean_absolute_difference_as_percent_of_the_mean_size": 10.3, "mean_absolute_difference_in_changes_between_members_as_percent_of_their_mean_size": 10.7}, "CCSD(T) against ωB97M-V": {"on_each_member's_sign": {"agree": 3, "disagree": 0}, "on_each_pair's_order": {"agree": 3, "disagree": 0}, "mean_difference": 0.277, "mean_absolute_difference_as_percent_of_the_mean_size": 5.7, "mean_absolute_difference_in_changes_between_members_as_percent_of_their_mean_size": 8.9}}}, {"quantity": "the threshold at 0 K of dissociative ionisation, in eV", "methods_and_checks": ["A threshold is the least energy that an electron has to bring for the parts at rest, with no barrier or resonance calculated, and a negative one means that the step gives out energy. Single points in PySCF, in a triple-zeta basis with diffuse functions (quadruple zeta for CCSD(T)), on ωB97X-D3(BJ) structures, with a shared spin–orbit shift and, unless the value is vertical, zero-point energy. A member may never have been made. Each ion has the lowest form that any start reached. Other isomers weren't searched for, and may lie lower. The check that follows covers only the members that are marked as within it. On 16 measured thresholds of dissociative ionisation (of halomethanes, three hydrides and three carbonyls), ωB97M-V is off by a mean of 0.25 eV (2.1%), which passes the limit of 3% that was set beforehand, as do its trends."], "members": [{"member": "e⁻ + ReO(OH) → Re(OH)⁺ + O + 2 e⁻", "note": "CCSD(T) is unsure, since its triples move it by 0.79 eV for this value.", "ωB97M-V": 14.48, "PBE0-D3(BJ)": 14.22, "r²SCAN-D4": 14.64, "B2GP-PLYP-D3(BJ)": 14.67, "CCSD(T)": 14.46}, {"member": "e⁻ + ReO2(OH) → ReO(OH)⁺ + O + 2 e⁻", "note": "CCSD(T) is unsure, since its triples move it by 0.64 eV for this value.", "ωB97M-V": 15.31, "PBE0-D3(BJ)": 15.13, "r²SCAN-D4": 15.46, "B2GP-PLYP-D3(BJ)": 15.58, "CCSD(T)": 15.38}, {"member": "e⁻ + ReO3(OH) → ReO2(OH)⁺ + O + 2 e⁻", "ωB97M-V": 15.21, "PBE0-D3(BJ)": 15.28, "r²SCAN-D4": 15.58, "B2GP-PLYP-D3(BJ)": 15.46, "CCSD(T)": 15.31}], "agreement": {"margin": 0.05, "all methods": {"on_each_member's_sign": {"agree": 3, "disagree": 0}, "on_each_pair's_order": {"agree": 2, "disagree": 1}}, "PBE0-D3(BJ) against ωB97M-V": {"on_each_member's_sign": {"agree": 3, "disagree": 0}, "on_each_pair's_order": {"agree": 2, "disagree": 1}, "mean_difference": -0.123, "mean_absolute_difference_as_percent_of_the_mean_size": 1.1, "mean_absolute_difference_in_changes_between_members_as_percent_of_their_mean_size": 39.8}, "r²SCAN-D4 against ωB97M-V": {"on_each_member's_sign": {"agree": 3, "disagree": 0}, "on_each_pair's_order": {"agree": 2, "disagree": 1}, "mean_difference": 0.227, "mean_absolute_difference_as_percent_of_the_mean_size": 1.5, "mean_absolute_difference_in_changes_between_members_as_percent_of_their_mean_size": 26.5}, "B2GP-PLYP-D3(BJ) against ωB97M-V": {"on_each_member's_sign": {"agree": 3, "disagree": 0}, "on_each_pair's_order": {"agree": 3, "disagree": 0}, "mean_difference": 0.237, "mean_absolute_difference_as_percent_of_the_mean_size": 1.6, "mean_absolute_difference_in_changes_between_members_as_percent_of_their_mean_size": 9.6}, "CCSD(T) against ωB97M-V": {"on_each_member's_sign": {"agree": 3, "disagree": 0}, "on_each_pair's_order": {"agree": 3, "disagree": 0}, "mean_difference": 0.05, "mean_absolute_difference_as_percent_of_the_mean_size": 0.4, "mean_absolute_difference_in_changes_between_members_as_percent_of_their_mean_size": 14.5}}}, {"quantity": "the threshold at 0 K of dissociative attachment, with the electron on what remains, in eV", "methods_and_checks": ["A threshold is the least energy that an electron has to bring for the parts at rest, with no barrier or resonance calculated, and a negative one means that the step gives out energy. Single points in PySCF, in a triple-zeta basis with diffuse functions (quadruple zeta for CCSD(T)), on ωB97X-D3(BJ) structures, with a shared spin–orbit shift and, unless the value is vertical, zero-point energy. A member may never have been made. Each ion has the lowest form that any start reached. Other isomers weren't searched for, and may lie lower. Thresholds of attachment aren't checked against measurements."], "members": [{"member": "e⁻ + ReO(OH) → Re(OH)⁻ + O", "note": "CCSD(T) is unsure, since its triples move it by 0.62 eV for this value.", "ωB97M-V": 5.84, "PBE0-D3(BJ)": 5.93, "r²SCAN-D4": 6.4, "B2GP-PLYP-D3(BJ)": 6.2, "CCSD(T)": 5.81}, {"member": "e⁻ + ReO2(OH) → ReO(OH)⁻ + O", "ωB97M-V": 5.06, "PBE0-D3(BJ)": 5.19, "r²SCAN-D4": 5.61, "B2GP-PLYP-D3(BJ)": 5.43, "CCSD(T)": 5.19}, {"member": "e⁻ + ReO3(OH) → ReO2(OH)⁻ + O", "note": "CCSD(T) is unsure, since its triples move it by 0.68 eV for this value.", "ωB97M-V": 3.75, "PBE0-D3(BJ)": 4.07, "r²SCAN-D4": 4.6, "B2GP-PLYP-D3(BJ)": 4.4, "CCSD(T)": 4.05}], "agreement": {"margin": 0.05, "all methods": {"on_each_member's_sign": {"agree": 3, "disagree": 0}, "on_each_pair's_order": {"agree": 3, "disagree": 0}}, "PBE0-D3(BJ) against ωB97M-V": {"on_each_member's_sign": {"agree": 3, "disagree": 0}, "on_each_pair's_order": {"agree": 3, "disagree": 0}, "mean_difference": 0.18, "mean_absolute_difference_as_percent_of_the_mean_size": 3.7, "mean_absolute_difference_in_changes_between_members_as_percent_of_their_mean_size": 11.0}, "r²SCAN-D4 against ωB97M-V": {"on_each_member's_sign": {"agree": 3, "disagree": 0}, "on_each_pair's_order": {"agree": 3, "disagree": 0}, "mean_difference": 0.653, "mean_absolute_difference_as_percent_of_the_mean_size": 13.4, "mean_absolute_difference_in_changes_between_members_as_percent_of_their_mean_size": 14.4}, "B2GP-PLYP-D3(BJ) against ωB97M-V": {"on_each_member's_sign": {"agree": 3, "disagree": 0}, "on_each_pair's_order": {"agree": 3, "disagree": 0}, "mean_difference": 0.46, "mean_absolute_difference_as_percent_of_the_mean_size": 9.4, "mean_absolute_difference_in_changes_between_members_as_percent_of_their_mean_size": 13.9}, "CCSD(T) against ωB97M-V": {"on_each_member's_sign": {"agree": 3, "disagree": 0}, "on_each_pair's_order": {"agree": 3, "disagree": 0}, "mean_difference": 0.133, "mean_absolute_difference_as_percent_of_the_mean_size": 3.1, "mean_absolute_difference_in_changes_between_members_as_percent_of_their_mean_size": 15.8}}}]}